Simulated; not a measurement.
{"formula": "C18H14FNO2", "space_group": "P-1", "property": "relaxed structure and formation energy", "method": {"name": "r²SCAN+rVV10", "program": "dft", "known_error": "On molecular and organic crystals with hydrogen in our tests, none with a Hubbard U, it put 14 formation energies 0.1 eV per atom below their measured enthalpies, and made volumes 5% too small, on average. Its competing phases and elements may have used any of our builds. Put on one zero, their energies agreed within 0.13 meV per atom in nine of ten, but about one magnetic run in fifty ended in another state."}, "notes": ["The hull is built from a list of measured and predicted phases of these elements, in the same method. Most of those were relaxed by a learned potential and then loosely by DFT, which in a few left the potential's cell as it was.", "The formation energy leaves out zero-point energy, which matters with so much hydrogen.", "The cohesive energy is relative to free atoms, and not to free molecules.", "An organic compound can lie far above the hull and still keep, since its bonds change only over high barriers.", "The groups are judged by their atoms' distances, and leave out bonds to metals.", "A label such as C1 counts that element's sites, in the structure's order.", "The formation energy is relative to graphite, H₂ molecules, O₂ molecules, N₂ molecules and F₂ molecules.", "Our list of phases has no other structure of this formula, so none was compared.", "In a crystal of molecules, the gap in r²SCAN+rVV10 was typically 35 to 45% narrower than by G₀W₀ in our tests."], "structure": {"cell": {"a": 8.99, "b": 9.377, "c": 9.63, "alpha": 104.14, "beta": 110.47, "gamma": 106.91}, "sites": [["C", "2i", 0.0257, 0.215, 0.4508], ["C", "2i", 0.0443, 0.2072, 0.1612], ["C", "2i", 0.0716, 0.9246, 0.8346], ["C", "2i", 0.0795, 0.921, 0.6908], ["C", "2i", 0.1383, 0.3488, 0.445], ["C", "2i", 0.1519, 0.346, 0.3021], ["C", "2i", 0.1772, 0.539, 0.7926], ["C", "2i", 0.2237, 0.4747, 0.9249], ["C", "2i", 0.2789, 0.5004, 0.3394], ["C", "2i", 0.2981, 0.0089, 0.3776], ["C", "2i", 0.3126, 0.535, 0.7321], ["C", "2i", 0.3183, 0.376, 0.8822], ["C", "2i", 0.3395, 0.5925, 0.4985], ["C", "2i", 0.3162, 0.913, 0.256], ["C", "2i", 0.4111, 0.171, 0.4557], ["C", "2i", 0.4425, 0.8657, 0.7082], ["C", "2i", 0.4588, 0.7628, 0.5871], ["C", "2i", 0.4449, 0.9715, 0.212], ["H", "2i", 0.018, 0.2154, 0.5606], ["H", "2i", 0.0508, 0.2031, 0.0501], ["H", "2i", 0.0459, 0.4615, 0.6959], ["H", "2i", 0.1135, 0.4031, 0.9377], ["H", "2i", 0.1584, 0.0321, 0.9429], ["H", "2i", 0.1717, 0.0258, 0.6913], ["H", "2i", 0.184, 0.6608, 0.8344], ["H", "2i", 0.1967, 0.9577, 0.4096], ["H", "2i", 0.3168, 0.5721, 0.0417], ["H", "2i", 0.3157, 0.5434, 0.2573], ["H", "2i", 0.3363, 0.8212, 0.7369], ["H", "2i", 0.3976, 0.2477, 0.5505], ["H", "2i", 0.4317, 0.6456, 0.7988], ["H", "2i", 0.4605, 0.8915, 0.121], ["O", "2i", 0.3626, 0.4082, 0.7693], ["O", "2i", 0.3593, 0.2833, 0.9381], ["N", "2i", 0.2547, 0.4998, 0.5645], ["F", "2i", 0.2043, 0.7547, 0.1785]], "relaxed_in": "r²SCAN+rVV10", "before_relaxation": {"source": "a measured one from the Crystallography Open Database", "space_group": "P-1", "cell": {"a": 9.277, "b": 9.56, "c": 9.767, "alpha": 104.29, "beta": 110.31, "gamma": 107.39}, "sites": [["C", "2i", 0.0291, 0.2119, 0.4537], ["C", "2i", 0.0354, 0.2073, 0.1665], ["C", "2i", 0.0724, 0.9238, 0.8284], ["C", "2i", 0.0747, 0.922, 0.6863], ["C", "2i", 0.1347, 0.3452, 0.4469], ["C", "2i", 0.1425, 0.3447, 0.3062], ["C", "2i", 0.1787, 0.5283, 0.7931], ["C", "2i", 0.2183, 0.4542, 0.9137], ["C", "2i", 0.2647, 0.4982, 0.3424], ["C", "2i", 0.308, 0.0213, 0.3708], ["C", "2i", 0.3104, 0.5319, 0.7331], ["C", "2i", 0.3215, 0.3715, 0.8762], ["C", "2i", 0.3298, 0.588, 0.4999], ["C", "2i", 0.331, 0.9252, 0.259], ["C", "2i", 0.4189, 0.1817, 0.447], ["C", "2i", 0.4294, 0.8607, 0.7009], ["C", "2i", 0.4489, 0.7567, 0.5882], ["C", "2i", 0.4599, 0.9788, 0.2217], ["H", "2i", 0.028, 0.2126, 0.5508], ["H", "2i", 0.0374, 0.2049, 0.0693], ["H", "2i", 0.0623, 0.4629, 0.7055], ["H", "2i", 0.1125, 0.3773, 0.9038], ["H", "2i", 0.1462, 0.0166, 0.9229], ["H", "2i", 0.149, 0.0145, 0.6852], ["H", "2i", 0.1903, 0.6372, 0.8431], ["H", "2i", 0.2184, 0.9793, 0.3958], ["H", "2i", 0.2832, 0.5371, 0.0229], ["H", "2i", 0.2956, 0.5323, 0.2691], ["H", "2i", 0.3387, 0.8211, 0.7254], ["H", "2i", 0.4042, 0.2505, 0.5244], ["H", "2i", 0.4089, 0.639, 0.7939], ["H", "2i", 0.4738, 0.9083, 0.145], ["O", "2i", 0.3665, 0.4115, 0.7688], ["O", "2i", 0.3681, 0.2835, 0.9301], ["N", "2i", 0.2509, 0.4958, 0.5666], ["F", "2i", 0.2207, 0.7676, 0.1832]]}}, "values": {"formation_energy_eV_per_atom": -0.17, "energy_above_hull_meV_per_atom": 222, "cohesive_energy_eV_per_atom": 5.25, "band_gap_eV": 2.91, "gap_is_direct": true, "least_direct_gap_eV": 2.91, "density_g_per_cm3": 1.46, "volume_Å3_per_atom": 9.32, "magnetic_order": "none", "covalent_groups_of_non_metals_per_formula_unit": {"C18H14FNO2": 1}, "dimensions_of_bonding": 0, "is_polar": false, "nearest_neighbours_Å": {"C–H": 1.08, "C–O": 1.21, "C–F": 1.36, "C–C": 1.37, "C–N": 1.39}, "neighbours": {"C1, C2, C3, C4, C9, C10, C15, C16 and C18": "1 H at 1.08 Å and 2 C at 1.37 to 1.42 Å (C–C–C 108 to 121°)", "C5 and C13": "1 N at 1.39 to 1.40 Å and 2 C at 1.37 to 1.46 Å", "C6 and C17": "3 C at 1.40 to 1.46 Å", "C7 and C8": "2 H at 1.09 Å (107 to 108° apart) and 2 C at 1.51 to 1.53 Å (C–C–C 103 to 104°)", "C11": "1 H at 1.09 Å, 1 N at 1.43 Å, 1 O at 1.47 Å and 1 C at 1.53 Å", "C12": "2 O at 1.21 and 1.35 Å (121° apart) and 1 C at 1.51 Å", "C14": "1 F at 1.36 Å and 2 C at 1.38 Å", "H1, H2, H3, H4, H5, H6, H7, H8, H9, H10, H11, H12, H13 and H14": "1 C at 1.08 to 1.09 Å", "O1": "2 C at 1.35 and 1.47 Å (110° apart)", "O2": "1 C at 1.21 Å", "N": "3 C (1 at 1.39, 1 at 1.40 and 1 at 1.43 Å)", "F": "1 C at 1.36 Å"}, "lowest_mixture_of_other_formulas": [{"formula": "C", "share_of_atoms": 0.458}, {"formula": "CH4", "space_group": "I-43m", "share_of_atoms": 0.208, "formation_energy_eV_per_atom": -0.258, "structure_is_from": "the Materials Project"}, {"formula": "H2O", "space_group": "R-3", "share_of_atoms": 0.167, "formation_energy_eV_per_atom": -1.067, "structure_is_from": "the Materials Project"}, {"formula": "NH4F", "space_group": "P-43m", "share_of_atoms": 0.167, "formation_energy_eV_per_atom": -0.962, "structure_is_from": "our own calculations"}], "energy_above_that_mixture_meV_per_atom": 222}, "measured": ["Measured at 170 K: a = 9.277 Å, b = 9.560 Å, c = 9.767 Å, α = 104.29°, β = 110.31° and γ = 107.39° (Zhang et al., Chemical communications (Cambridge, England), 2024; COD 7133432). The relaxed volume is 5.9% smaller. In the measured cell, the relaxed fractional coordinates put every atom but H within 0.19 Å of its measured place, and every H within 0.36 Å. A measured place of H is often rough, above all where it was found with X-rays, which hardly see H and put it too near the atom that it is bonded to."], "notes_on_the_results": {"notes": ["DFT reaches this structure both by itself and after a learned potential has taken the relaxation's first steps. No distortion of lower symmetry was looked for, except any that an order of spins or orbitals brings, so the crystal may be unstable against one.", "Its volume ends 6% smaller than in the measured structure from which it began. The calculation leaves out thermal and zero-point expansion.", "The strongest bonds, judged by their lengths, form separate C₁₈H₁₄O₂NF groups, and the shortest contact between those is H–H at 2.16 Å. Between atoms other than H it is C–C at 3.01 Å.", "The NH₄F in the mixture lies 11 meV per atom below a measured form, which is in space group P6_3mc (COD 2107259).", "No moments survive from a start with parallel spins.", "The band gap is direct, at the zone-boundary point k = (−0.5, 0.5, 0.5). The valence bands are as high at the zone-boundary point k = (0.5, −0.5, 0), to within 0.01 eV. The conduction bands are as low at a point near k = (0.44, −0.22, 0.3), to within 0.01 eV. Here k is in the reciprocal axes of the conventional cell."]}, "run_times": {"relaxation_and_ground_state": ["The learned potential PET-MAD, first guess at the structure, which DFT may not use (72 atoms): 47 s on 4 vCPUs (AMD EPYC).", "r²SCAN+rVV10 single point, 2 runs (72 atoms, 18 k-points, spin-polarised): 29 to 57 s each on 16 vCPUs (Intel Xeon).", "r²SCAN+rVV10 relaxation, 5 runs (72 atoms): from 10 s (18 k-points, 2 steps) to 95 s (18 k-points, 17 steps) on 16 vCPUs, summing to 4.2 min.", "r²SCAN+rVV10 single point with band energies, 2 runs (72 atoms, 18 k-points): 15 s (bands at 40 k-points) and 21 s (bands at 82 k-points) on 16 vCPUs (AMD EPYC).", "Together these used 1.7 vCPU-hours."]}}